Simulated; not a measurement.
{"formula": "Zr2AuAl2", "space_group": "C2/m", "property": "orbital make-up of the electronic states", "method": {"name": "r²SCAN, with Löwdin's projections of the states", "program": "our DFT code", "known_error": "In our tests on 61 crystals, our DFT code and VASP agreed within 0.05 eV on a centre and 1 point on a share nine times in ten, but another choice of orbitals often changes a share by 10 to 60% of itself, and typically moves a centre by 0.1 eV, or by 0.3 for an early metal's d and 0.7 for a metal's p."}, "notes": ["Our DFT code projects the states on free atoms' orbitals, made orthogonal by Löwdin's method, and our own script averages over energy, so counts and shares are approximate.", "A shell's centre is the mean energy of the middle 80% of its filled states, over all its element's atoms, and its marks are the means around their 10% and 90% points. Its count includes its share of the bonds, so a formally empty shell has one too.", "Energies are from the Fermi level, and states are counted down to −12 eV, or −17 for Zr 4d and Al 3p. A shell may have gaps between its marks, so its centre is a mean and needn't be a level. Weight in a distant band can pull a mark far out, and the centre too.", "Densities of states are of both spins, and are converged to about 5%, except beside narrow peaks and in dips. Those at the Fermi level are averaged over about 0.1 eV, so beside a steep edge they take in its tail.", "The rest of the states lies in shells that aren't named, such as most elements' outer s, or in no orbital, as between the atoms. Most metals' empty p shells aren't projected on, so their neighbours' counts and shares take in part of that weight.", "These states are calculated without spin–orbit coupling, which would split Au 5d."], "caution": "The crystal's structure or ground state is in some doubt; see the notes after the results.", "values": {"filled_shells": {"Zr 4d": {"electrons_per_atom": 3.0, "centre_eV": -1.59, "lower_mark_eV": -5.2, "upper_mark_eV": -0.3}, "Au 5d": {"electrons_per_atom": 9.5, "centre_eV": -5.67, "lower_mark_eV": -6.6, "upper_mark_eV": -4.2}, "Al 3p": {"electrons_per_atom": 2.5, "centre_eV": -2.61, "lower_mark_eV": -6.5, "upper_mark_eV": -0.6}}, "states_at_the_fermi_level_per_eV_per_atom": 0.42, "mean_states_per_eV_per_atom_in_ranges_from_the_fermi_level": {"−1.5 to 0 eV": 0.83, "−0.3 to 0 eV": 0.53, "0 to 0.3 eV": 0.46, "0 to 1.5 eV": 0.48}, "shares_at_the_fermi_level_percent": {"Zr 4d": 70, "Al 3p": 18, "Au 5d": 4, "the rest": 8}, "states_at_the_fermi_level_per_eV_per_atom_of_its_element": {"Zr 4d": 0.73, "Au 5d": 0.091, "Al 3p": 0.19}}, "structure": {"cell": {"a": 10.306, "b": 4.2, "c": 9.914, "beta": 116.74}, "sites": [["Zr", "4i", 0.0067, 0, 0.1823], ["Zr", "4i", 0.1796, 0, 0.5973], ["Au", "4i", 0.2832, 0, 0.1613], ["Al", "4i", 0.359, 0, 0.9401], ["Al", "4i", 0.4676, 0, 0.6133]], "relaxed_in": "r²SCAN", "starting_structure": "a calculated one from the Alexandria database"}, "ground_state": {"method": "r²SCAN", "program": "our DFT code", "energy_above_hull_meV_per_atom": 33, "magnetic_order": "none"}, "notes_on_the_results": {"notes": ["Within 1.5 eV of the Fermi level the density of states, per eV and atom and averaged over about 0.1 eV, is highest (1.03) at −0.85 eV. It stays above half of that from −1.98 to −0.12 eV, which reaches beyond those 1.5 eV. Within 1.5 eV of the Fermi level it is lowest (0.20) at +1.20 eV.", "The remaining notes are on the crystal's structure and ground state.", "Another structure of this formula, one from OQMD in space group P4/mbm, lies 26 meV per atom below the crystal."]}, "run_times": {"this_property": ["Our DFT code, r²SCAN single point with density of states (10 atoms, 10×10×10 k-mesh, 17×17×17 k-mesh for the density of states): 75 s on 16 vCPUs (AMD EPYC)."]}}